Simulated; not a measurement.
{"formula": "Ca(OH)2", "space_group": "P-3m1", "property": "dielectric response", "method": {"name": "r²SCAN perturbation theory for the field, and r²SCAN+rVV10 finite displacements for the vibrations, at 0 K", "program": "dft"}, "notes": ["Harmonic stretches of bonds to H lie several per cent above the real ones.", "Any group that turns in the real crystal, and would add to the static permittivity, is held here in one orientation.", "The indices and the reflectance, at normal incidence, hold well below the gap and above the vibrations, and the polarisability is by Clausius and Mossotti's relation. A single permittivity is a mean over directions, and the single index and the reflectance follow from the mean electronic permittivity. The principal indices are listed lowest first, and the birefringence is their spread.", "Tensors have x along a and y in the plane of a and b, and a Born tensor is that of the atom at its site's listed position, with a row for each direction of the field.", "The listed frequencies are harmonic, at Γ and transverse, with each degenerate set given once. Stability away from Γ wasn't calculated.", "The remaining notes are on the crystal's structure and ground state.", "The gap in r²SCAN+rVV10 is typically 20 to 30% too narrow, by our tests."], "structure": {"cell": {"a": 3.568, "c": 4.761}, "sites": [["Ca", "1a", 0, 0, 0], ["O", "2d", "1/3", "2/3", 0.2403], ["H", "2d", "1/3", "2/3", 0.4426]], "relaxed_in": "r²SCAN+rVV10", "starting_structure": "a measured one from the Crystallography Open Database"}, "values": {"static_permittivity": 9.19, "electronic_permittivity": 2.59, "ionic_permittivity": 6.59, "refractive_index": 1.61, "principal_refractive_indices": [1.575, 1.628, 1.628], "birefringence": 0.053, "reflectance_below_the_gap": 0.055, "electronic_polarisability_Å3_per_formula_unit": 4.35, "static_permittivity_tensor": [[11.6, 0, 0], [0, 11.6, 0], [0, 0, 4.29]], "electronic_permittivity_tensor": [[2.65, 0, 0], [0, 2.65, 0], [0, 0, 2.48]], "born_charges_e": [{"site": "Ca", "mean": 2.28, "tensor": [[2.38, 0, 0], [0, 2.38, 0], [0, 0, 2.07]]}, {"site": "O", "mean": -1.51, "tensor": [[-1.6, 0, 0], [0, -1.6, 0], [0, 0, -1.33]]}, {"site": "H", "mean": 0.37, "tensor": [[0.41, 0, 0], [0, 0.41, 0], [0, 0, 0.29]]}], "infrared_active_frequencies_cm-1": [283, 340, 351, 3790], "permittivity_that_each_adds": [5.6, 0.39, 0.6, 0.01], "other_optical_frequencies_cm-1": [260, 380, 720, 3769], "highest_polar_longitudinal_frequency_cm-1": 3803}, "measured": ["The measured highest infrared-active phonon that isn't an LO mode is 3645 cm⁻¹, an O–H stretch, at room temperature, by infrared spectroscopy (quoted by Mockenhaupt, thesis, 1999).", "The measured refractive index is 1.547, for visible light polarised along c (quoted by Fleischer et al., U.S. Geological Survey Bulletin 1627, 1984).", "The measured refractive index is 1.574, for visible light polarised in the basal plane (quoted by Fleischer et al., U.S. Geological Survey Bulletin 1627, 1984).", "A measured frequency includes anharmonicity, which a harmonic one leaves out, and a mode that the measurement doesn't see can lie higher.", "An index that is measured with visible or near-infrared light lies above its long-wavelength limit, and the more so the nearer the light is to the gap.", "Measured: highest zone-centre phonon 3640 cm⁻¹ (portlandite, powder, FTIR transmittance in KBr pellet).", "Measured: highest zone-centre phonon 3637 cm⁻¹ (portlandite, powder, FTIR).", "Measured: highest zone-centre phonon 3620 cm⁻¹ (Raman spectroscopy).", "Measured: refractive index 1.574 (at 589 nm).", "Measured: size of the birefringence 0.029 (portlandite, optically negative)."], "ground_state": {"method": "r²SCAN+rVV10", "program": "dft", "energy_above_hull_meV_per_atom": 0, "magnetic_order": "none"}, "notes_on_the_results": {"notes": ["Of the 6.59 that the ions add to the mean permittivity, 5.60 comes from the vibration at 283 cm⁻¹ (kinetic energy 53% O, 32% Ca and 15% H) and 0.60 from that at 351 cm⁻¹ (51% O and 46% Ca). The polar vibrations' mean frequency, weighted by what each adds and taken over inverse squares, is 290 cm⁻¹.", "The lowest optical vibration's kinetic energy is 99% O, and the highest one's 94% H.", "The structure's symmetry forbids piezoelectricity."], "on_the_method": {"known_error": "In our tests against measurements, in r²SCAN, electronic permittivities of main-group and closed-shell compounds were typically 4% too high (65 crystals), and static ones under 20 were 4% off (85, mostly measured at room temperature), but no tested crystal was molecular or hydrogen-bonded."}}, "run_times": {"this_property": ["r²SCAN+rVV10 finite-difference Γ-point phonons with their ground state (5 atoms, 240 k-points): 31 s on 4 vCPUs (Intel Xeon Platinum 8175M).", "r²SCAN DFPT permittivity and Born charges with their ground state (5 atoms, 240 k-points, further k-points of its own for the field's response): 6 s on 4 vCPUs (AMD EPYC).", "Together these used 2.5 vCPU-minutes."]}}